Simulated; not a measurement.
{"formula": "HgSe", "space_group": "P6_3/m", "property": "lattice thermal conductivity", "of": {"temperature_K": 300}, "method": {"name": "the phonons' Boltzmann equation by relaxation times, with three-phonon and isotope scattering but none by electrons, and wave-like tunnelling between branches, on forces from r²SCAN+rVV10", "program": "The DFT code and phono3py 4.13, with our own scripts for the force constants", "known_error": "In our tests near 300 K, some in PBEsol, crystals that were too anharmonic for this method or had imaginary modes came out at 0.3 to 4 times the measured value."}, "notes": ["The supercells' electrons are smeared by 0.2 eV, which weakens any anomaly that comes from the Fermi surface.", "The values leave out spin–orbit coupling."], "caution": "Some of these results are doubtful; see the notes after them.", "structure": {"cell": {"a": 10.662, "c": 4.218}, "sites": [["Hg", "6h", 0.0578, 0.361, 0.25], ["Se", "6h", 0.1037, 0.6767, 0.25]], "relaxed_in": "r²SCAN+rVV10", "starting_structure": "a calculated one from the Alexandria database"}, "values": {"conductivity_W_per_m_K": null}, "ground_state": {"method": "r²SCAN+rVV10", "program": "dft", "energy_above_hull_meV_per_atom": 121, "magnetic_order": "none"}, "notes_on_the_results": {"notes": ["The conductivity isn't settled, since the fitted force constants give imaginary phonons, among them one of 7i cm⁻¹ at K (in the Brillouin zone of P6_3/m), moving the atoms mostly along c, with 84% of its kinetic energy on Hg and 16% on Se, which may be the fit's error or a real instability.", "With the imaginary modes simply left out, phono3py gives 0.33 W/(m K) at 300 K, as a mean over directions, with principal values from 0.20 to 0.59. That is by relaxation times and tunnelling, and without four-phonon scattering. It may be far off, and counts as no value. In our test in DFT, five real crystals with modes of up to 110i cm⁻¹ came out at 0.3 to 1.9 times their measured conductivities.", "In r²SCAN+rVV10 the crystal has no gap, or one of under 0.1 eV. Heat that electrons carry, which is most of a good metal's, is left out, and so is their scattering of phonons. In our test, InAs, InSb and black phosphorus, whose calculated gaps are under 0.1 eV, came within 13% of their measured conductivities. Cu, TiC and θ-TaN came within 15% of the lattice's part in published calculations that have that scattering, but W was 4 times as high. Al was about 2 to 3.5 times as high as published even without it. TiN, HfN, TaC and NbC, which were checked for their high values, were 4 to 9 times as high as published lattice parts.", "Its harmonic spectrum, by frozen waves, leaves it unsettled whether any mode is imaginary. The lowest came out at 5i cm⁻¹ at M.", "The remaining notes are on the crystal's structure and ground state.", "The crystal lies 121 meV per atom above another structure of this formula, one from the Materials Project in space group P3_221.", "Another structure of this formula, a measured one (COD 9000047) in space group F-43m, lies 96 meV per atom below the crystal.", "The ground state's bands, in r²SCAN+rVV10, touch or overlap only slightly, and that functional can close a real gap."]}, "run_times": {"this_property": ["Drawing of randomly displaced supercells: 2 s on 4 vCPUs (AMD EPYC).", "r²SCAN+rVV10 single point, 94 runs: from 23 s (36 atoms, 18 k-points) to 2.0 min (60 atoms, 18 k-points) on 16 vCPUs, summing to 85 min.", "phono3py, harmonic phonons, after a fit of force constants to given forces (12 atoms, 735 q-points): 35 s on 16 vCPUs (AMD EPYC).", "phono3py, phonon Boltzmann transport by relaxation times with three-phonon scattering, after a fit of force constants to given forces (12 atoms, 735 q-points): 2.1 min on 16 vCPUs (AMD EPYC).", "Together these used 23 vCPU-hours."]}}